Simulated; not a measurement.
{"formula": "CaAu3Ga2", "space_group": "C2/m", "property": "plasma frequency and Fermi velocity", "method": {"name": "r²SCAN", "program": "The DFT code and BoltzTraP2 26.3.1", "known_error": "In our tests on 28 metals, its plasma frequencies missed the measured ones by 13% in the median and were mostly too high, most of all in the magnets Fe and FeSn, at 1.7 and 2.6 times the measured."}, "notes": ["BoltzTraP2 interpolated the bands from 3326 irreducible k-points. The sums over the Fermi surface are at 300 K, without spin–orbit coupling. The plasma frequency is Drude's, unscreened. All electrons are taken to have one mean free path λ, which isn't calculated. Correlations that make electrons heavier are left out."], "structure": {"cell": {"a": 17.074, "b": 4.221, "c": 10.336, "beta": 107.08}, "sites": [["Ca", "2a", 0, 0, 0], ["Ca", "4i", 0.1541, 0, 0.6958], ["Au", "2d", 0, 0.5, 0.5], ["Au", "4i", 0.044, 0, 0.3174], ["Au", "4i", 0.2218, 0, 0.3869], ["Au", "4i", 0.3292, 0, 0.0475], ["Au", "4i", 0.3813, 0, 0.8155], ["Ga", "4i", 0.2028, 0, 0.1287], ["Ga", "4i", 0.3628, 0, 0.5505], ["Ga", "4i", 0.4645, 0, 0.2286]], "relaxed_in": "r²SCAN", "starting_structure": "a calculated one from the Alexandria database"}, "values": {"plasma_frequency_eV": 3.81, "rms_fermi_velocity_1e5_m_per_s": 5.97, "resistivity_times_mean_free_path_1e-16_ohm_m2": 21.4, "lowest_plasma_frequency_eV": 2.96, "highest_plasma_frequency_eV": 4.58, "resistivity_times_mean_free_path_along_best_axis_1e-16_ohm_m2": 14.8, "resistivity_times_mean_free_path_along_worst_axis_1e-16_ohm_m2": 32.8}, "ground_state": {"method": "r²SCAN", "program": "dft", "energy_above_hull_meV_per_atom": 22, "magnetic_order": "none"}, "notes_on_the_results": {"notes": ["The plasma frequency is 4.58 eV along b, 3.70 at 7° from the normal to the bc plane and 2.96 at 7° from c, with a root mean square of 3.81. On their own k-mesh, these sums have 0.31 states per eV and atom at the Fermi level.", "The resistivity times λ is 14.8 × 10⁻¹⁶ Ω m² along b, 23.7 along a and 32.8 normal to the ab plane, with a harmonic mean of 21.4."]}, "run_times": {"this_property": ["r²SCAN single point with band energies, 14 runs (18 atoms, 144 k-points): from 41 s (bands at 427 k-points) to 2.6 min (bands at 665 k-points) on 16 vCPUs, summing to 22 min.", "BoltzTraP2, band interpolation and Boltzmann transport, 4 runs (18 atoms, 10 bands): from 4 s (69 irreducible k-points) to 11 s (1,366 irreducible k-points) on 4 vCPUs (AMD EPYC), summing to 26 s.", "BoltzTraP2, band interpolation and Boltzmann transport (18 atoms, 10 bands, 3,326 irreducible k-points): 41 s on 32 vCPUs (AMD EPYC).", "Together these used 6.2 vCPU-hours."]}}